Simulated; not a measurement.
{"formula": "YMgAu4Al2", "space_group": "R-3m", "property": "Bader charges", "method": {"name": "r²SCAN, with Bader's analysis of the density", "program": "our DFT code", "known_error": "In our tests on over 100 crystals, our DFT code's and VASP's mean charges of an element differed by 0.01 e in the median, and by about 0.3 e at most, in perchlorates, where our DFT code's match a calculation with all the electrons."}, "notes": ["Sites are numbered by element in the order of the structure's list, and are given only where an element's atoms differ by 0.05 e or more.", "A Bader charge is not an oxidation state: in a salt it's usually smaller, and in an alloy it also counts how the atoms share the space.", "Our own script averages the atoms' charges, and gives any maximum of the density on a bond between two like atoms of a non-metal or metalloid to those atoms.", "Electrons between the atoms, as in an electride, count as an atom's unless the density has a maximum there.", "The values leave out spin–orbit coupling."], "structure": {"cell": {"a": 4.46, "c": 25.738}, "sites": [["Y", "3a", 0, 0, 0], ["Mg", "3b", 0, 0, 0.5], ["Au", "6c", 0, 0, 0.1294], ["Au", "6c", 0, 0, 0.3946], ["Al", "6c", 0, 0, 0.2426]], "relaxed_in": "r²SCAN", "starting_structure": "a calculated one from the Alexandria database"}, "values": {"mean_charges_e": {"Y": 1.82, "Mg": 1.64, "Au": -1.65, "Al": 1.57}, "charges_of_unlike_sites_e": {"Au1": -1.49, "Au2": -1.82}, "mean_basin_volumes_Å3": {"Y": 15.2, "Mg": 5.2, "Au": 27.2, "Al": 9.3}}, "ground_state": {"method": "r²SCAN", "program": "our DFT code", "energy_above_hull_meV_per_atom": 52, "magnetic_order": "none"}, "run_times": {"this_property": ["Our DFT code, r²SCAN single point with Bader charges (8 atoms, 722 k-points): 18 s on 4 vCPUs (AMD EPYC)."]}}